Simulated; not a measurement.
{"formula": "ScMg2Sb", "space_group": "P4/mmm", "property": "magnetic ground state among collinear orders", "method": {"name": "r²SCAN", "program": "dft", "known_error": "On metals with no moment on V to Ni or in an f shell in our tests, it told rightly whether a magnet has a net moment or is an antiferromagnet in 4 of 7, gave moments to 7 of 18 that have no magnetic order, and made weak magnets' moments several times too large. Its competing phases and elements may have used any of our builds. Put on one zero, their energies agreed within 0.13 meV per atom in nine of ten, but about one magnetic run in fifty ended in another state."}, "notes": ["The moments are spins alone, and a site's is that within a sphere whose radius is about 0.4 of its atom's shortest bond.", "The values leave out spin–orbit coupling."], "caution": "Some of these results are doubtful; see the notes after them.", "structure": {"cell": {"a": 4.371, "c": 4.538}, "sites": [["Sc", "1a", 0, 0, 0], ["Mg", "2e", 0, 0.5, 0.5], ["Sb", "1c", 0.5, 0.5, 0]], "relaxed_in": "r²SCAN", "starting_structure": "a calculated one from the Alexandria database"}, "values": {"magnetic_order": "antiferromagnetic", "kind_of_order_is_decided_in_this_method": false, "net_moment_μB_per_formula_unit": 0.0, "site_moments_μB": {"Sc": [0.31, -0.31]}, "list_of_orders": [{"order": "the ground state's order (spins opposed in half of the Sc–Sc pairs at 4.36 Å)", "energy_meV_per_magnetic_atom": -3.6}, {"order": "no moments", "energy_meV_per_magnetic_atom": 0}]}, "ground_state": {"method": "r²SCAN", "program": "dft", "energy_above_hull_meV_per_atom": 148}, "notes_on_the_results": {"notes": ["By their coarse meshes of k-points, the list's energies can be several meV off.", "The magnetic order is undecided, since the lowest states are too close to rank with confidence. The values are for one of them. Spins are opposed in half of the Sc–Sc pairs at 4.37 Å and in all at 4.54 Å. The spins form alternating (101) layers, 3.1 Å apart. Only some starts reach its moments, and DFT often gives such a metal moments that the real one lacks, so this one's may not be real.", "This is the lowest state found from seven collinear starts. The list's distances and energies, per Sc, are from rougher runs with fewer k-points, on the structure relaxed from parallel spins. With the two compared states relaxed and with the full k-points, this state lies 2.4 meV per Sc below the state without moments."]}}